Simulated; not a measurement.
{"formula": "Hf6NiSb2", "space_group": "P-62m", "property": "plasma frequency and Fermi velocity", "method": {"name": "r²SCAN", "program": "The DFT code and BoltzTraP2 26.3.1", "known_error": "In our tests on 28 metals, its plasma frequencies missed the measured ones by 13% in the median and were mostly too high, most of all in the magnets Fe and FeSn, at 1.7 and 2.6 times the measured."}, "notes": ["BoltzTraP2 interpolated the bands from 120 irreducible k-points. The sums over the Fermi surface are at 300 K, without spin–orbit coupling. The plasma frequency is Drude's, unscreened. All electrons are taken to have one mean free path λ, which isn't calculated. Correlations that make electrons heavier are left out."], "caution": "Some of these results are doubtful; see the notes after them.", "structure": {"cell": {"a": 7.676, "c": 3.614}, "sites": [["Hf", "3f", 0.3988, 0, 0], ["Hf", "3g", 0.7604, 0, 0.5], ["Ni", "1a", 0, 0, 0], ["Sb", "2d", "1/3", "2/3", 0.5]], "relaxed_in": "r²SCAN", "starting_structure": "a calculated one from the Materials Project"}, "values": {"plasma_frequency_eV": 3.33, "rms_fermi_velocity_1e5_m_per_s": 3.98, "resistivity_times_mean_free_path_1e-16_ohm_m2": 18.2, "lowest_plasma_frequency_eV": 1.37, "highest_plasma_frequency_eV": 5.44, "resistivity_times_mean_free_path_along_best_axis_1e-16_ohm_m2": 6.96, "resistivity_times_mean_free_path_along_worst_axis_1e-16_ohm_m2": 93.7}, "ground_state": {"method": "r²SCAN", "program": "dft", "energy_above_hull_meV_per_atom": 0, "magnetic_order": "none"}, "notes_on_the_results": {"notes": ["The plasma frequency is 1.37 eV in the ab plane and 5.44 along c, with a root mean square of 3.33. On their own k-mesh, these sums have 0.55 states per eV and atom at the Fermi level.", "The resistivity times λ is 93.7 × 10⁻¹⁶ Ω m² in the ab plane and 6.96 along c, with a harmonic mean of 18.2.", "Its free electrons move almost only along one direction. Such a metal often opens a gap by a Peierls distortion, which needs a larger cell or less symmetry than the relaxation allows."]}, "run_times": {"this_property": ["r²SCAN single point with band energies (9 atoms, 275 k-points, bands at 49 k-points): 43 s on 4 vCPUs (AMD EPYC).", "r²SCAN single point with band energies, 2 runs (9 atoms, 275 k-points): 17 s (bands at 120 k-points) and 28 s (bands at 320 k-points) on 16 vCPUs (AMD EPYC).", "BoltzTraP2, band interpolation and Boltzmann transport, 2 runs (9 atoms): 3 s (7 bands, 49 irreducible k-points) and 4 s (8 bands, 120 irreducible k-points) on 4 vCPUs (AMD EPYC).", "Together these used 15 vCPU-minutes."]}}